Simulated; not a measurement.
{"formula": "Ba3ScRhO6", "space_group": "R-3c", "property": "refractive index and optical absorption", "method": {"name": "r²SCAN by independent particles, moved to HSE06's gap, without excitons, local fields, phonons or spin–orbit coupling", "program": "dft", "known_error": "In our tests on 54 crystals with direct gaps over 1.2 eV, it missed the refractive index measured below the gap by 3% on average, while Abbe numbers were about a quarter too high, and absorption near the edge was often only half the measured."}, "notes": ["If this gap lies between the filled and the empty d levels of Rh, excitations within that shell can absorb light far below it.", "The onsets share the error of HSE06's gap. In our tests on 13 compounds of Ru, Rh or Os without moments, to which it gave under 2.3 eV, HSE06's gap was always wider than the measured one, by 0.35 eV on average.", "Coordinates of k are in the reciprocal axes of the conventional cell.", "The remaining notes are on the crystal's structure and ground state.", "In our tests on compounds of Rh, Ir, Pd, Pt or Au with oxygen or a halogen, the gap in r²SCAN was typically 30 to 50% narrower than HSE06's, which may itself be too wide."], "values": {"refractive_index_at_long_wavelengths": 2.12, "electronic_permittivity": 4.48, "refractive_index_at_589_nm": 2.17, "refractive_index_at_589_nm_by_polarisation": {"across c": 2.12, "along c": 2.27}, "birefringence_at_long_wavelengths": 0.126, "birefringence_at_589_nm": 0.146, "abbe_number": 27, "onset_of_direct_absorption_at_1_per_μm_eV": 4.11, "onset_above_band_gap_eV": 0.09, "onset_of_direct_absorption_at_10_per_μm_eV": 4.31, "direct_absorption_at_589_nm_per_μm": 0, "efficiency_of_an_ideal_solar_cell_0.5_μm_thick_by_direct_absorption_percent": 0.0}, "structure": {"cell": {"a": 10.203, "c": 11.256}, "sites": [["Ba", "18e", 0.3681, 0, 0.25], ["Sc", "6a", 0, 0, 0.25], ["Rh", "6b", 0, 0, 0], ["O", "36f", 0.0186, 0.1636, 0.3798]], "relaxed_in": "r²SCAN", "starting_structure": "a guess, made by putting other elements into another crystal's structure, and relaxing or resizing it with learned potentials"}, "ground_state": {"method": "r²SCAN", "program": "dft", "energy_above_hull_meV_per_atom": 0, "magnetic_order": "none"}, "notes_on_the_results": {"notes": ["Every transition is moved up by 1.38 eV, which makes the least direct gap 4.08 eV, as in HSE06. The band gap in HSE06 is 4.03 eV, and without phonons nothing is absorbed between the two.", "The transition across r²SCAN's least direct gap, at a point near k = (0.25, 0.08, 0.07), is weak: its Kane energy 2|p|²/m is 0.05 eV, as a mean over polarisations (0.00 across c and 0.15 along c). The first transition at that point whose mean Kane energy is 1 eV or more lies 1.85 eV higher.", "Some polarisation reaches 1 per μm at 4.08 eV, and at 4.19 eV all of them do, a spread of 0.11 eV. By axis, it is first reached at 4.19 eV across c and 4.08 eV along c. In between, the strongest absorption falls back to 1.5 per μm, at 4.19 eV.", "Up to 11 eV, the mean ε₂, smoothed, has peaks of 1.4 at 4.5 eV, 6.6 at 6.2 eV, 6.2 at 7.6 eV and 5.6 at 9.8 eV."]}, "run_times": {"this_property": ["HSE06 single point with band energies (22 atoms, 32 k-points, bands at 3 k-points): 41 s on 16 vCPUs (AMD EPYC).", "r²SCAN single point with independent-particle optics, 2 runs (22 atoms, 54 k-points): 26 s (1 k-point for the optics, 86 empty bands) and 21 min (121 empty bands) on 4 vCPUs (AMD EPYC).", "Together these used 97 vCPU-minutes."]}}